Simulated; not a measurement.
{"material": "amorphous SiO₂/largely crystalline HfO₂ with an oxide layer of 75% Tb and 25% Mg", "family": "dipole layers between amorphous silica and largely crystalline hafnia", "design": {"dopant": "Tb", "codopant": "Mg", "share": 25}, "added_cations_1e14_per_cm2": {"Mg": 1.81, "Tb": 5.44}, "method": "Learned potentials made this structure. NEP89 quenched the two films, and PET-MAD relaxed them, and then, with every mass set to 25 u, melted the middle of the stack at 5000 K, held it at 3200 K for 4.5 ps, cooled it to 1400 K in 9 ps and then to 100 K, and relaxed it. r²SCAN in our DFT code at 500 eV (PAW, Γ point, dipole correction) then relaxed it for up to 12 steps, towards 0.12 eV/Å. Atoms tagged 0 stayed where the potentials put them, and those tagged 2 moved as one body. The undoped stacks' and crystalline oxides' values were calculated beforehand in our DFT code, with the same PAW files. A threshold shift is the vacuum step of a blank, which is the same stack with a layer of HfO₂, less this stack's. The learned potential is poor for open 4f shells, so it melted Y in place of Tb, and only the DFT relaxation tells the two apart. There Tb is trivalent, with its 4f electrons held in the core, so their levels are left out of the gap.", "check_against_measurements": "This method missed its check: for six elements, differences between mean shifts were 0.32 V off, where 0.25 was allowed and predicting no change gives 0.44. That supports a large change's direction, and not its size. The other quantities are unchecked. No measured shift was compared for Tb.", "limits": "There is no silicon channel, gate metal or fixed charge, and the layer was put at the interface by hand. The potentials have no explicit long-range electrostatics. PET-MAD's energies favour large dipoles more than r²SCAN's do, so it probably exaggerates differences between layers. The slab's free faces can set its gap. The melt's height is fixed by an assumed volume for each oxide, which the added thickness mostly repeats.", "note": "This is one small glass. Its step scatters from glass to glass by 0.6 to 1.2 V, depending on the layer, so only the mean of many is a prediction. A state's shares are as our DFT code divides it among the atoms, and another division would give other shares.", "caution": "Some of these results are doubtful; see the notes after them.", "zero_of_the_shifts": "The blank only adds HfO₂ to HfO₂, which should shift nothing, yet its vacuum step lies 0.26 ± 0.05 V from that of the stack with no layer, for an unknown cause. So the zero of these shifts is unsure by about that much, and those from the blank were mostly more negative than the measured ones.", "threshold_shift_of_all_cells_V": {"mean": -0.389, "standard_error": 0.071, "cells": 128, "mean_from_the_stack_with_no_layer": -0.124}, "r2SCAN": {"vacuum_step_hafnia_less_silica_eV": -1.993, "slab_gap_eV": 3.598, "highest_filled_state_shares": {"O": 0.96, "Si": 0.02, "Hf": 0.0, "Tb": 0.01, "Mg": 0.01}, "lowest_empty_state_shares": {"O": 0.39, "Si": 0.0, "Hf": 0.61, "Tb": 0.0, "Mg": 0.0}, "threshold_shift_V": 0.348, "largest_force_left_eV_per_angstrom": 0.94, "dopants": {"Mg": {"effective_coordination_number": 3.41, "oxygen_bond_angstrom": 1.943, "share_of_its_oxygens_on_Si": 1.0, "share_of_its_oxygens_on_Hf": 0.14}, "Tb": {"effective_coordination_number": 5.45, "oxygen_bond_angstrom": 2.269, "share_of_its_oxygens_on_Si": 0.56, "share_of_its_oxygens_on_Hf": 0.52}}, "Si_O_Si_bridges": 38, "oxygens_on_one_Si": 20, "O_O_bonds": 0}, "structure_from_the_learned_potentials": {"cell_angstrom": [10.5, 10.5, 28.0], "elements": "O Si Si O O Si Si O O Si O O Si O O O O O Si O O O O O O O O O Si O O Si O O O Si Si O O O Si O O O Si O O Si O O Si Si Si O Si O O O O Si O O Si Si Si O Si Si O O O O O O Hf O Hf Hf O O O O Hf Hf O Hf O O O O O O Hf Hf O O Hf Hf O O Hf O O Hf Hf O O O O Hf Hf O O Hf O O Hf O O O O O Hf O O Hf O Hf O Hf O O O O Hf O O O Hf O O O O Hf O Tb O O O Mg O O O O O Tb Tb Mg O O Tb Tb Tb", "tags": "0111010000010110100011110101010100000000111101111010001110010101110110011122112221212211122212112211221222211112112111221212121112222212112211211111111111111111111", "positions_angstrom": [[0.079, 10.281, 7.366], [7.578, 3.139, 13.176], [6.357, 6.51, 9.923], [1.082, 3.379, 9.482], [1.404, 2.57, 7.162], [6.743, 3.786, 8.765], [5.028, 10.358, 6.73], [2.867, 2.865, 5.052], [10.083, 4.404, 7.385], [9.795, 4.608, 5.774], [2.537, 8.238, 8.134], [5.779, 3.074, 9.806], [1.362, 2.436, 5.54], [6.078, 10.087, 13.5], [3.808, 9.538, 10.48], [9.0, 10.304, 5.206], [8.27, 3.861, 9.414], [5.268, 10.115, 8.309], [1.043, 3.939, 7.962], [8.203, 4.44, 5.423], [8.966, 9.182, 9.062], [5.415, 5.938, 11.186], [8.416, 9.774, 12.232], [0.847, 8.459, 10.132], [4.459, 1.349, 6.426], [1.465, 1.475, 11.349], [0.972, 0.906, 5.15], [5.751, 7.954, 9.534], [0.024, 10.211, 5.728], [3.043, 1.844, 13.576], [4.045, 9.175, 6.197], [2.617, 3.105, 14.513], [6.815, 3.069, 7.206], [0.403, 8.743, 5.207], [2.076, 5.134, 7.567], [9.358, 0.05, 8.418], [3.682, 5.298, 7.789], [0.218, 3.483, 5.013], [10.279, 6.094, 5.324], [7.656, 1.917, 5.087], [3.825, 5.665, 10.983], [1.962, 8.5, 17.867], [7.96, 4.298, 12.085], [0.607, 1.18, 14.047], [0.621, 7.326, 5.947], [3.661, 5.511, 9.379], [10.388, 7.42, 12.745], [5.243, 9.499, 9.832], [6.298, 10.318, 10.794], [2.228, 7.192, 5.736], [10.018, 7.23, 14.308], [4.264, 2.882, 5.898], [7.805, 0.562, 5.952], [8.265, 0.832, 7.497], [0.37, 2.172, 10.355], [1.7, 2.968, 15.937], [6.32, 5.409, 8.679], [6.435, 10.212, 5.948], [4.238, 3.925, 7.155], [8.978, 4.297, 10.802], [4.31, 6.599, 7.035], [10.098, 5.459, 10.784], [3.308, 7.849, 6.745], [1.758, 1.021, 12.867], [1.013, 8.29, 8.596], [10.085, 1.088, 9.464], [7.058, 3.302, 5.635], [7.018, 0.055, 12.257], [3.468, 4.316, 11.783], [5.545, 3.432, 5.018], [0.199, 7.421, 7.532], [6.114, 3.691, 13.633], [10.028, 6.969, 19.02], [4.524, 8.995, 17.426], [4.09, 3.573, 21.461], [0.208, 3.576, 22.935], [5.818, 8.82, 18.903], [10.421, 3.807, 15.139], [5.505, 5.328, 20.978], [2.976, 5.323, 21.173], [2.65, 0.072, 22.984], [6.999, 9.165, 16.909], [6.754, 1.822, 22.561], [0.404, 5.085, 18.757], [8.227, 5.323, 21.173], [6.754, 8.821, 22.561], [1.588, 3.284, 18.748], [1.146, 0.508, 16.969], [7.253, 1.72, 12.448], [7.899, 7.071, 22.985], [5.459, 3.576, 22.933], [5.503, 1.826, 20.976], [3.142, 3.687, 17.44], [1.505, 8.82, 22.563], [0.486, 8.254, 15.141], [9.438, 1.84, 17.274], [1.504, 5.322, 22.564], [4.091, 7.073, 21.462], [6.893, 1.856, 17.272], [9.862, 4.642, 16.986], [1.504, 1.822, 22.561], [0.209, 0.076, 22.934], [3.964, 1.77, 17.456], [9.342, 3.573, 21.461], [9.341, 7.074, 21.461], [0.208, 7.077, 22.937], [0.254, 1.826, 20.978], [6.87, 0.089, 19.15], [1.64, 0.129, 19.33], [8.191, 0.17, 17.666], [5.821, 5.385, 18.888], [2.977, 8.822, 21.173], [1.418, 3.813, 13.668], [8.174, 3.449, 17.7], [7.9, 0.071, 22.984], [9.545, 3.553, 19.304], [1.254, 10.065, 15.131], [4.309, 3.597, 19.278], [2.649, 7.07, 22.986], [2.976, 1.824, 21.172], [0.087, 5.676, 14.502], [8.226, 8.823, 21.173], [3.005, 10.391, 17.751], [2.65, 3.572, 22.987], [9.525, 0.142, 19.332], [9.34, 0.074, 21.46], [7.179, 5.109, 16.994], [5.53, 1.839, 18.866], [4.37, 0.087, 19.368], [4.09, 0.073, 21.46], [5.458, 0.077, 22.934], [0.256, 5.327, 20.979], [8.227, 1.824, 21.171], [5.458, 7.076, 22.937], [0.356, 8.956, 18.861], [0.255, 8.826, 20.977], [9.528, 9.104, 17.372], [6.838, 3.595, 19.177], [6.755, 5.322, 22.563], [5.505, 8.826, 20.978], [1.983, 5.48, 17.613], [6.962, 7.114, 18.816], [7.9, 3.572, 22.986], [0.422, 1.651, 18.758], [4.826, 7.125, 15.33], [3.428, 7.077, 17.145], [8.527, 7.226, 14.925], [8.672, 3.183, 14.421], [7.812, 6.638, 10.517], [2.447, 8.731, 11.434], [3.149, 9.954, 15.629], [4.614, 5.15, 17.28], [3.801, 3.924, 15.24], [2.78, 6.78, 11.572], [4.425, 7.036, 19.271], [1.101, 5.506, 12.257], [5.313, 9.243, 15.235], [5.238, 3.363, 11.625], [9.877, 2.979, 11.325], [2.015, 9.92, 13.017], [9.143, 8.185, 11.008], [5.667, 5.136, 15.22], [8.378, 7.255, 17.071]]}, "structure_after_r2SCAN": {"cell_angstrom": [10.5, 10.5, 28.0], "elements": "O Si Si O O Si Si O O Si O O Si O O O O O Si O O O O O O O O O Si O O Si O O O Si Si O O O Si O O O Si O O Si O O Si Si Si O Si O O O O Si O O Si Si Si O Si Si O O O O O O Hf O Hf Hf O O O O Hf Hf O Hf O O O O O O Hf Hf O O Hf Hf O O Hf O O Hf Hf O O O O Hf Hf O O Hf O O Hf O O O O O Hf O O Hf O Hf O Hf O O O O Hf O O O Hf O O O O Hf O Tb O O O Mg O O O O O Tb Tb Mg O O Tb Tb Tb", "tags": "0111010000010110100011110101010100000000111101111010001110010101110110011122112221212211122212112211221222211112112111221212121112222212112211211111111111111111111", "positions_angstrom": [[0.079, 10.281, 7.366], [7.565, 2.905, 12.876], [6.36, 6.363, 9.898], [1.114, 3.389, 9.486], [1.404, 2.57, 7.162], [6.684, 3.675, 8.748], [5.028, 10.358, 6.73], [2.867, 2.865, 5.052], [10.083, 4.404, 7.385], [9.795, 4.608, 5.774], [2.537, 8.238, 8.134], [5.683, 2.91, 9.706], [1.362, 2.436, 5.54], [6.27, 10.184, 13.29], [4.072, 9.248, 10.576], [9.0, 10.304, 5.206], [8.18, 3.758, 9.41], [5.268, 10.115, 8.309], [1.043, 3.939, 7.962], [8.203, 4.44, 5.423], [9.037, 9.142, 9.018], [5.397, 6.03, 11.202], [8.538, 9.391, 12.118], [0.892, 8.519, 10.069], [4.459, 1.349, 6.426], [1.293, 1.374, 11.188], [0.972, 0.906, 5.15], [6.152, 7.909, 9.472], [0.024, 10.211, 5.728], [2.989, 1.365, 13.302], [4.045, 9.175, 6.197], [2.632, 2.726, 14.124], [6.815, 3.069, 7.206], [0.403, 8.743, 5.207], [2.076, 5.134, 7.567], [9.358, 0.05, 8.418], [3.682, 5.298, 7.789], [0.218, 3.483, 5.013], [10.279, 6.094, 5.324], [7.656, 1.917, 5.087], [3.855, 5.591, 10.972], [2.008, 8.184, 17.455], [7.943, 4.304, 12.102], [0.378, 0.988, 13.837], [0.621, 7.326, 5.947], [3.693, 5.519, 9.369], [10.58, 7.109, 12.468], [5.435, 9.396, 9.782], [6.518, 10.29, 10.623], [2.228, 7.192, 5.736], [10.18, 6.665, 13.951], [4.264, 2.882, 5.898], [7.805, 0.562, 5.952], [8.265, 0.832, 7.497], [0.228, 2.255, 10.32], [1.724, 2.621, 15.536], [6.234, 5.295, 8.67], [6.435, 10.212, 5.948], [4.238, 3.925, 7.155], [8.763, 4.616, 10.675], [4.31, 6.599, 7.035], [10.103, 5.549, 10.413], [3.308, 7.849, 6.745], [1.527, 0.796, 12.664], [0.988, 8.395, 8.518], [9.928, 1.192, 9.428], [7.058, 3.302, 5.635], [7.304, -0.078, 12.063], [3.496, 4.17, 11.639], [5.545, 3.432, 5.018], [0.199, 7.421, 7.532], [5.96, 3.094, 13.121], [9.969, 6.692, 18.362], [4.51, 8.696, 16.781], [4.027, 3.248, 20.804], [0.146, 3.251, 22.278], [5.782, 8.47, 18.267], [10.387, 3.154, 14.612], [5.443, 5.003, 20.321], [2.913, 4.998, 20.516], [2.587, -0.253, 22.327], [6.996, 8.768, 16.324], [6.691, 1.497, 21.904], [0.356, 4.751, 18.114], [8.164, 4.998, 20.516], [6.692, 8.496, 21.905], [1.546, 2.996, 18.215], [1.103, 0.135, 16.447], [7.845, 1.498, 12.118], [7.836, 6.746, 22.328], [5.396, 3.251, 22.276], [5.44, 1.501, 20.319], [3.136, 3.428, 16.929], [1.442, 8.495, 21.906], [0.737, 7.486, 14.922], [9.453, 1.544, 16.564], [1.442, 4.997, 21.907], [4.029, 6.748, 20.806], [6.87, 1.492, 16.593], [9.866, 4.286, 16.379], [1.442, 1.497, 21.904], [0.146, -0.249, 22.278], [3.947, 1.442, 16.856], [9.279, 3.248, 20.804], [9.278, 6.749, 20.805], [0.145, 6.752, 22.28], [0.191, 1.502, 20.321], [6.838, -0.233, 18.478], [1.599, -0.144, 18.767], [8.153, -0.143, 16.97], [5.792, 5.102, 18.234], [2.914, 8.497, 20.516], [1.435, 3.29, 13.202], [8.122, 3.143, 16.932], [7.837, -0.254, 22.327], [9.463, 3.212, 18.641], [1.039, 9.502, 14.753], [4.282, 3.29, 18.659], [2.587, 6.745, 22.329], [2.913, 1.5, 20.515], [0.051, 5.068, 13.928], [8.164, 8.498, 20.516], [2.976, 10.076, 17.194], [2.588, 3.247, 22.33], [9.456, -0.168, 18.651], [9.278, -0.251, 20.803], [7.134, 4.878, 16.388], [5.535, 1.504, 18.206], [4.346, -0.257, 18.745], [4.027, -0.252, 20.804], [5.395, -0.248, 22.277], [0.193, 5.002, 20.322], [8.164, 1.499, 20.514], [5.395, 6.751, 22.28], [0.321, 8.683, 18.214], [0.192, 8.501, 20.32], [9.605, 8.882, 16.575], [6.78, 3.258, 18.437], [6.692, 4.997, 21.906], [5.442, 8.501, 20.322], [1.965, 5.175, 17.043], [6.954, 6.799, 18.27], [7.838, 3.247, 22.329], [0.372, 1.369, 18.135], [4.81, 6.814, 14.611], [3.284, 6.808, 16.348], [8.651, 6.847, 14.407], [8.372, 2.979, 14.339], [7.833, 6.124, 10.533], [2.486, 8.529, 11.29], [2.946, 9.381, 15.1], [4.581, 4.919, 16.644], [3.804, 3.611, 14.747], [2.758, 6.616, 11.557], [4.393, 6.741, 18.611], [1.126, 5.063, 11.843], [5.269, 8.928, 14.649], [4.934, 2.872, 11.421], [9.91, 3.243, 11.284], [1.656, 9.673, 12.723], [9.275, 7.865, 10.817], [5.679, 4.839, 14.581], [8.406, 6.921, 16.528]]}, "notes_on_the_results": {"known_limit": "Where our DFT code holds a lanthanide's 4f shell in the core, it uses pslibrary's PAW files with an added f projector. That projector was set by agreement with VASP, so a repeat in VASP isn't wholly independent. "}, "run_times": ["melt and quench of 2 cells with the learned potential PET-MAD, 64 runs (163 atoms): 2,876 to 5,284 s each on 4 vCPUs (AMD EPYC, Intel Xeon).", "r²SCAN relaxation in our DFT code, 128 runs (163 atoms): 132 to 1,214 s each on 16 vCPUs (AMD EPYC, Intel Xeon).", "HSE06 single point in our DFT code, 4 runs (163 atoms): 536 to 1,090 s each on 16 vCPUs (AMD EPYC, Intel Xeon)."]}